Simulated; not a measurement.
{"formula": "Rb2KMnF6", "space_group": "I4/m", "property": "magnetic ordering temperature, exchange couplings and magnons", "method": {"name": "r²SCAN+U (U = 1.7 eV on Mn) fit to collinear orders' energies, with a classical Monte Carlo", "program": "The DFT code and UppASD 6.0.2", "known_error": "On oxides and fluorides with a U it was mostly too low, and came within a quarter of the measured ordering temperature for 7 of 9 in our first test but only 1 of 11 in a second, where it gave 0.1 to 2 times the measured one, and it was far too high for a ferromagnetic iodide."}, "notes": ["These values belong to the calculated collinear order, which may well not be the real one, and another order would have others.", "The couplings are from the energies of collinear orders, with the relaxed crystal held. 14 runs were made, in cells of up to 40 atoms. The k-meshes have 16 to 36 points.", "The model leaves out anisotropy, which can hold a collinear order against a small gain.", "The Curie–Weiss temperature is much rougher than an ordering temperature, and can have the wrong sign where couplings compete.", "A coupling's neighbours are the number of such pairs that an atom of its first site has, on average.", "With the same couplings, quantum spins S would have mean-field and Curie–Weiss temperatures (S + 1)/S times as large as these classical ones.", "With a U the couplings and magnons may still be too strong. Classical spins order too low, which can hide that in the temperature.", "The remaining notes are on the crystal's structure and ground state.", "In our tests on five chlorides and bromides, the gap in r²SCAN with a U was up to 1.5 eV too narrow. We have tested no fluoride, whose gap may be several eV too narrow.", "r²SCAN+U can choose the wrong magnetic order, or give one to a crystal that really has none."], "caution": "Some of these results are doubtful; see the notes after them.", "values": {"curie_temperature_K": null, "mean_field_temperature_K": null, "curie_weiss_temperature_K": 0.002, "model_keeps_the_order": false, "magnon_bandwidth_meV": null, "mean_spins_with_what_they_induce_μB": {"Mn": 4.0}, "chief_couplings": [{"pair": "Mn–Mn", "distance_Å": 6.09, "neighbours": 4, "J_meV": 0.0}, {"pair": "Mn–Mn", "distance_Å": 6.34, "neighbours": 8, "J_meV": 0.0}, {"pair": "Mn–Mn", "distance_Å": 8.62, "neighbours": 4, "J_meV": 0.01}, {"pair": "Mn–Mn", "distance_Å": 9.3, "neighbours": 2, "J_meV": -0.03}]}, "structure": {"cell": {"a": 6.094, "c": 9.303}, "sites": [["Rb", "4d", 0, 0.5, 0.25], ["K", "2a", 0, 0, 0], ["Mn", "2b", 0, 0, 0.5], ["F", "4e", 0, 0, 0.2734], ["F", "8h", 0.2371, 0.3421, 0]], "relaxed_in": "r²SCAN+U (U = 1.7 eV on Mn)", "starting_structure": "a calculated one from the Open Quantum Materials Database"}, "ground_state": {"method": "r²SCAN+U", "program": "dft", "energy_above_hull_meV_per_atom": 0, "magnetic_order": "ferromagnetic", "kind_of_order_is_decided_in_this_method": false}, "notes_on_the_results": {"notes": ["They are fitted to E = −Σ J e·e over pairs of unit vectors, so a positive J favours parallel spins. There are 4 couplings, out to 9.3 Å, which take in those of longer bonds. The fit misses the energies by 0.00 meV per spin, where those energies span 0.11 meV per spin. One of the orders lies 0.06 meV per spin below the calculated order.", "All of one atom's couplings add up to: Mn 0.00 meV.", "Cooled in UppASD, the model ends in a spiral or canted state, 0.05 meV per spin below this order. That gain is 99.6% of the cooled state's energy. In that state the Mn–Mn pairs at 6.34 Å that are parallel in this order have a mean cosine of 0.00, and the Mn–Mn pairs at 9.30 Å that are parallel in this order have a mean cosine of −1.00.", "In a classical Monte Carlo (UppASD) the cooled state orders at 0.31 K, against 0.42 K in mean field. Since that state isn't the collinear order that was calculated, neither of its temperatures is given as a value. The order's stiffness depends on distant couplings, which stand in for all longer ones, so the Monte Carlo's figure is rough.", "The remaining notes are on the crystal's structure and ground state.", "The magnetic order is undecided, since the lowest states are too close to rank with confidence.", "The gap depends on the order: in r²SCAN+U and on the same k-points, another state, with opposed spins and no net moment, has a gap that is 0.11 eV wider."]}, "run_times": {"this_property": ["r²SCAN+U single point, 10 runs (spin-polarised): from 9 s (20 atoms, 32 k-points) to 21 s (40 atoms, 16 k-points) on 16 vCPUs (Intel Xeon), summing to 2.6 min.", "r²SCAN+U single point, 4 runs (20 atoms, spin-polarised): from 17 s (36 k-points) to 22 s (30 k-points) on 4 vCPUs (Intel Xeon), summing to 78 s.", "UppASD, classical Heisenberg Monte Carlo temperature scan with the model's ground state (1 spin and 9 couplings per cell, supercells of some thousands of spins): 21 s on 16 vCPUs (AMD EPYC).", "Together these used 52 vCPU-minutes."]}}